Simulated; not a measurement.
{"formula": "WPd5Cu4", "space_group": "P4/mmm", "property": "electric field gradients and quadrupole couplings", "method": {"name": "r²SCAN", "program": "our DFT code", "known_error": "In our tests on 74 crystals, 83 quadrupole couplings of various elements lay typically 10% from the measured ones, and within 25% four times in five, though small ones can be far off."}, "notes": ["The gradients are for atoms at rest. Vzz is the tensor's principal value of largest size. A coupling is the size of eQVzz/h, for the isotope's tabulated quadrupole moment Q (Stone, IAEA, INDC(NDS)-0833, 2021). A site's number counts its element's sites in the structure's order.", "Spin–orbit coupling is left out, which can move the gradients at and beside W. In our tests it moved some heavy elements' by next to nothing, and Bi's in Bi₂Se₃ by over half.", "We haven't compared a gradient at W with measurement, so the known error doesn't cover it."], "caution": "Some of these results are doubtful; see the notes after them.", "structure": {"cell": {"a": 2.792, "c": 17.45}, "sites": [["W", "1a", 0, 0, 0], ["Pd", "1d", 0.5, 0.5, 0.5], ["Pd", "2h", 0.5, 0.5, 0.109], ["Pd", "2h", 0.5, 0.5, 0.306], ["Cu", "2g", 0, 0, 0.2101], ["Cu", "2g", 0, 0, 0.4031]], "relaxed_in": "r²SCAN", "starting_structure": "a calculated one from the Alexandria database"}, "values": {"sites": {"W": {"Vzz_1e21_V_per_m2": 3.7, "asymmetry": 0.0}, "Pd1": {"Vzz_1e21_V_per_m2": 0.96, "asymmetry": 0.0, "isotope": "105Pd", "quadrupole_coupling_size_MHz": 15.4, "highest_NQR_line_MHz": 4.61}, "Pd2": {"Vzz_1e21_V_per_m2": 1.29, "asymmetry": 0.0, "isotope": "105Pd", "quadrupole_coupling_size_MHz": 20.5, "highest_NQR_line_MHz": 6.16}, "Pd3": {"Vzz_1e21_V_per_m2": 1.67, "asymmetry": 0.0, "isotope": "105Pd", "quadrupole_coupling_size_MHz": 26.6, "highest_NQR_line_MHz": 7.99}, "Cu1": {"Vzz_1e21_V_per_m2": 0.72, "asymmetry": 0.0, "Vzz_axis": "along c", "isotope": "63Cu", "quadrupole_coupling_size_MHz": 3.81, "highest_NQR_line_MHz": 1.9}, "Cu2": {"Vzz_1e21_V_per_m2": -0.76, "asymmetry": 0.0, "Vzz_axis": "along c", "isotope": "63Cu", "quadrupole_coupling_size_MHz": 4.02, "highest_NQR_line_MHz": 2.01}}}, "ground_state": {"method": "r²SCAN", "program": "our DFT code", "energy_above_hull_meV_per_atom": 32, "magnetic_order": "none"}, "notes_on_the_results": {"notes": ["By Löwdin's projections, Cu1's d orbitals hold 9.77 electrons, and dxy + dx²−y² − (dxz + dyz)/2 − dz² is +0.01, with z along the axis of Vzz; Cu2's d orbitals hold 9.77 electrons, and dxy + dx²−y² − (dxz + dyz)/2 − dz² is 0.00, with z along the axis of Vzz. These counts move charge from anions to cations, so they compare only between sites with like neighbours, and to about 0.03 electron. A positive imbalance makes Vzz more positive, but uneven p orbitals, which aren't counted, often outweigh it.", "The gradient at Pd1, Pd2 and Pd3 is what is left of large parts that cancel. In our repeats of gradients over 0.3 × 10²¹ V/m² that passed our other checks, our DFT code's and VASP's sizes differed by over a quarter at 3 of 36 sites of Pd and 12 of 55 of Pt.", "At W, Pd1, Pd2 and Pd3, a coarser mesh of k-points may change the gradient by up to a quarter, or by 0.04 × 10²¹ V/m² where it is small."]}, "run_times": {"this_property": ["Our DFT code, r²SCAN single point with electric field gradients (10 atoms, 2,904 k-points): 23 s on 16 vCPUs (AMD EPYC).", "Our DFT code, r²SCAN single point with electric field gradients (10 atoms, 1,352 k-points): 68 s on 4 vCPUs (Intel Xeon).", "Our DFT code, r²SCAN single point (10 atoms, 676 k-points): 47 s on 4 vCPUs (Intel Xeon).", "Together these used 14 vCPU-minutes."]}}